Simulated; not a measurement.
{"formula": "Sr3Ca3Ag4", "space_group": "Amm2", "property": "relaxed structure and formation energy", "method": {"name": "r²SCAN", "program": "dft", "known_error": "On alloys and other crystals with few anions or none in our tests, it missed measured formation enthalpies by 0.05 eV per atom and volumes by 1.5% on average. Its competing phases and elements may have used any of our builds. Put on one zero, their energies agreed within 0.13 meV per atom in nine of ten, but about one magnetic run in fifty ended in another state."}, "notes": ["A learned potential took the relaxation's first steps, and DFT finished it. No distortion of lower symmetry was looked for, except any that an order of spins or orbitals brings, so the crystal may be unstable against one.", "The hull is built from a list of measured and predicted phases of these elements, in the same method. Most of those were relaxed by a learned potential and then loosely by DFT, which in a few left the potential's cell as it was.", "In our tests the cohesive energies of 22 transition metals missed by 0.4 eV per atom on average, and a compound carries its elements' errors in proportion.", "The states at the Fermi level are averaged over about 0.1 eV.", "A label such as Sr1 counts that element's sites, in the structure's order.", "The formation energy is relative to fcc Sr (ferromagnetic in r²SCAN, unlike the real metal; the moments lower that metal by about 8 meV per Sr atom), fcc Ca and fcc Ag.", "Our list of phases has no other structure of this formula, so none was compared."], "values": {"formation_energy_eV_per_atom": -0.245, "energy_above_hull_meV_per_atom": 9, "cohesive_energy_eV_per_atom": 2.56, "band_gap_eV": 0.0, "states_at_fermi_level_per_eV_per_atom": 0.77, "unenhanced_sommerfeld_coefficient_mJ_per_K2_per_mol_of_atoms": 1.82, "density_g_per_cm3": 4.25, "volume_Å3_per_atom": 31.83, "magnetic_order": "none", "dimensions_of_bonding": 3, "is_polar": true, "nearest_neighbours_Å": {"Ag–Ag": 2.86, "Ca–Ag": 3.23, "Sr–Ag": 3.36}, "neighbours": {"Sr1": "6 Ag (4 at 3.36 and 2 at 3.40 Å) and 5 Ca (4 at 3.90 and 1 at 3.96 Å)", "Sr2": "6 Ag (2 at 3.36, 2 at 3.37 and 2 at 3.39 Å) and 4 Ca (2 at 3.85 and 2 at 3.86 Å)", "Ca1": "6 Ag (2 at 3.29 and 4 at 3.31 Å) and 4 Ca at 3.81 Å", "Ca2": "4 Ag at 3.23 to 3.43 Å, 2 Ca at 3.81 Å and 6 Sr (2 at 3.85, 2 at 3.86 and 2 at 3.90 Å) [distorted cuboctahedron]", "Ag1": "1 Ag at 2.97 Å, 2 Ca at 3.35 Å and 6 Sr (4 at 3.36 and 2 at 3.40 Å)", "Ag2 and Ag3": "1 Ag at 2.86 to 2.97 Å, 4 Ca at 3.23 to 3.43 Å and 4 Sr at 3.36 to 3.39 Å"}, "shortest_distances_of_other_pairs_Å": {"Sr–Sr": 3.98}, "lowest_mixture_of_other_formulas": [{"formula": "Sr2Ca3Ag4", "space_group": "P2_1/c", "share_of_atoms": 0.9, "formation_energy_eV_per_atom": -0.283, "structure_is_from": "Alexandria"}, {"formula": "Sr", "share_of_atoms": 0.1}], "energy_above_that_mixture_meV_per_atom": 9}, "structure": {"cell": {"a": 4.56, "b": 11.81, "c": 11.822}, "sites": [["Sr", "2a", 0, 0, 0], ["Sr", "4d", 0, 0.1687, 0.3358], ["Ca", "2a", 0, 0, 0.6653], ["Ca", "4e", 0.5, 0.2459, 0.5864], ["Ag", "2b", 0.5, 0, 0.213], ["Ag", "2b", 0.5, 0, 0.4643], ["Ag", "4e", 0.5, 0.1209, 0.829]], "relaxed_in": "r²SCAN", "before_relaxation": {"source": "a calculated one from the Alexandria database", "space_group": "Amm2", "cell": {"a": 4.56, "b": 11.88, "c": 11.856}, "sites": [["Sr", "2a", 0, 0, 0], ["Sr", "4d", 0, 0.1685, 0.3353], ["Ca", "2a", 0, 0, 0.6657], ["Ca", "4e", 0.5, 0.2467, 0.5855], ["Ag", "2b", 0.5, 0, 0.2102], ["Ag", "2b", 0.5, 0, 0.4673], ["Ag", "4e", 0.5, 0.1233, 0.8288]]}}, "notes_on_the_results": {"notes": ["The relaxed crystal is itself among the listed phases, one from Alexandria.", "No lower state came from starting with parallel spins."]}, "run_times": {"relaxation_and_ground_state": ["The learned potential PET-MAD, first guess at the structure, which DFT may not use (10 atoms): 11 s on 4 vCPUs (AMD EPYC).", "r²SCAN single point, 5 runs (10 atoms): from 16 s (108 k-points, light settings) to 36 s (288 k-points) on 4 vCPUs (AMD EPYC), summing to 2.3 min.", "r²SCAN relaxation (10 atoms, 128 k-points, 4 steps): 18 s on 16 vCPUs (AMD EPYC).", "r²SCAN single point with band energies (10 atoms, 168 k-points, bands at 118 k-points): 25 s on 16 vCPUs (AMD EPYC).", "Together these used 22 vCPU-minutes."]}}